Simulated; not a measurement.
{"formula": "AlAm3O6", "space_group": "Cmc2_1", "property": "relaxed structure and formation energy", "method": {"name": "r²SCAN", "program": "dft", "known_error": "On compounds of Pa to Cm in our tests, with or without rVV10, it missed over 50 measured formation enthalpies by 0.07 to 0.08 eV per atom and 147 volumes by 2.2% on average."}, "notes": ["DFT took every step of the relaxation. No distortion of lower symmetry was looked for, except any that an order of spins or orbitals brings, so the crystal may be unstable against one.", "The values with spin–orbit coupling rest on a further run, with no atom moved and the spins started along c. All the others leave it out. With Pa to Cm we haven't tested the coupling's effect on the formation energy against measurement, and it can differ much between functionals and between programs.", "The hull is built from a list of measured and predicted phases of these elements, in the same method. Most of those were relaxed by a learned potential and then loosely by DFT, which in a few left the potential's cell as it was.", "In our tests the cohesive energies of Th to Cm missed by up to 1 eV per atom.", "The density takes Am's mass number as 243.", "A label such as Am1 counts that element's sites, in the structure's order.", "The formation energy is relative to fcc Al, distorted double hcp Am (antiferromagnetic in r²SCAN, unlike the real metal) and O₂ molecules.", "Our list of phases has no other structure of this formula, so none was compared.", "Nearly all the compounds of Am from which the hull is built are copies of like elements' compounds, so a missing competing phase is likelier than usual.", "A partly filled 5f shell has several states in r²SCAN, and a calculation can end in one that is up to 0.1 eV per atom above the lowest, with another gap and another ranking of the magnetic orders. In our tests against measurement, r²SCAN bound trivalent americium too weakly, by about 0.8 eV for each Am atom, and tetravalent by 0.4. So it can make americium divalent where it really isn't.", "The moments on americium are the spins alone, without the orbital moment. In trivalent americium, the usual kind, the orbital moment cancels the spin, so americium may really have no moment.", "Americium has no stable isotope, so this crystal is radioactive.", "Its two gaps alone don't show whether spin–orbit coupling has inverted the bands.", "With spin–orbit coupling a gap in r²SCAN is usually too narrow, unless the bands are inverted, so it needn't be nearer the real one than the gap without.", "r²SCAN can choose the wrong magnetic order, or give one to a crystal that really has none."], "structure": {"cell": {"a": 9.104, "b": 11.45, "c": 5.5}, "sites": [["Al", "4a", 0, 0.1928, 0], ["Am", "4a", 0, 0.3926, 0.4216], ["Am", "8b", 0.1915, 0.1061, 0.4585], ["O", "4a", 0, 0.0478, 0.1138], ["O", "4a", 0, 0.2125, 0.682], ["O", "8b", 0.1482, 0.2603, 0.1591], ["O", "8b", 0.1591, 0.4853, 0.6923]], "relaxed_in": "r²SCAN", "before_relaxation": {"source": "a guess, made by putting other elements into another crystal's structure, with its cell estimated from like compounds, by learned potentials and a fit to DFT's volumes", "space_group": "Cmc2_1", "cell": {"a": 9.103, "b": 11.413, "c": 5.534}, "sites": [["Al", "4a", 0, 0.193, 0], ["Am", "4a", 0, 0.3952, 0.4226], ["Am", "8b", 0.1927, 0.1069, 0.4633], ["O", "4a", 0, 0.0466, 0.1113], ["O", "4a", 0, 0.214, 0.6834], ["O", "8b", 0.1497, 0.2586, 0.1559], ["O", "8b", 0.1594, 0.488, 0.6962]]}}, "values": {"formation_energy_eV_per_atom": -3.244, "energy_above_hull_meV_per_atom": 20, "cohesive_energy_eV_per_atom": 5.99, "band_gap_eV": 0.25, "gap_is_direct": false, "least_direct_gap_eV": 0.32, "density_g_per_cm3": 9.87, "volume_Å3_per_atom": 14.33, "magnetic_order": "ferromagnetic", "kind_of_order_is_decided_in_this_method": true, "net_moment_μB_per_formula_unit": 18.0, "formation_energy_with_spin_orbit_eV_per_atom": -3.284, "band_gap_with_spin_orbit_eV": 0.05, "dimensions_of_bonding": 3, "is_polar": true, "nearest_neighbours_Å": {"Al–O": 1.76, "Am–O": 2.26}, "neighbours": {"Al": "4 O (1 at 1.76, 1 at 1.77 and 2 at 1.78 Å) [AlO₄ tetrahedron, angles 98 to 118°]", "Am1": "7 O at 2.33 to 2.51 Å", "Am2": "7 O at 2.26 to 2.66 Å", "O1": "1 Al at 1.77 Å and 4 Am (2 at 2.62 and 2 at 2.66 Å)", "O2 and O3": "1 Al at 1.76 to 1.78 Å and 3 Am at 2.38 to 2.51 Å", "O4": "4 Am (1 at 2.26, 2 at 2.33 and 1 at 2.38 Å)"}, "shortest_distances_of_other_pairs_Å": {"Al–Am": 3.22, "Am–Am": 3.49}, "lowest_mixture_of_other_formulas": [{"formula": "Am2O3", "space_group": "Ia-3", "share_of_atoms": 0.5, "formation_energy_eV_per_atom": -3.215}, {"formula": "AlAmO3", "space_group": "Pnma", "share_of_atoms": 0.5, "formation_energy_eV_per_atom": -3.312, "structure_is_by_analogy": true}], "energy_above_that_mixture_meV_per_atom": 20}, "notes_on_the_results": {"notes": ["Through its 4 O, Al shares edges with 3 Am, and corners with 7 Am. Through its 7 O, Am1 shares edges with 1 Al and 8 Am, and corners with 1 Al and 2 Am. Through its 7 O, Am2 shares a face with 1 Am, edges with 1 Al and 5 Am, and corners with 3 Al and 5 Am.", "The relaxed crystal is itself among the listed phases, one built by analogy with a form of Nd₃GaO₆.", "The band gap is indirect, from the zone-boundary point k = (0, 1, 0) to Γ. Both edges of the gap belong to the majority spin. The least direct gap within one spin lies at the zone-boundary point k = (0, 1, 0). r²SCAN puts the filled 5f levels of americium too high and the empty ones too low, so the real gap may be much wider than r²SCAN's, as it was by 1.5 to 2 eV in our tests of three dioxides. Here k is in the reciprocal axes of the conventional cell."]}, "run_times": {"relaxation_and_ground_state": ["r²SCAN single point, 4 runs (20 atoms, spin-polarised): from 72 s (48 k-points, light settings) to 2.5 min (36 k-points) on 4 vCPUs (Intel Xeon), summing to 7.4 min.", "r²SCAN single point, 11 runs (spin-polarised): from 20 s (20 atoms, 48 k-points, light settings) to 1.9 min (20 atoms, 128 k-points) on 16 vCPUs, summing to 9.4 min.", "r²SCAN relaxation (20 atoms, 72 k-points, spin-polarised, 7 steps): 2.3 min on 16 vCPUs (AMD EPYC).", "r²SCAN single point with band energies, 3 runs (20 atoms, spin-polarised): from 52 s (48 k-points, bands at 15 k-points) to 2.5 min (128 k-points, bands at 102 k-points) on 16 vCPUs (Intel Xeon), summing to 5.4 min.", "r²SCAN+SOC single point with band energies, 2 runs (20 atoms, 48 k-points): 4.7 min (bands at 15 k-points) and 17 min (with a search for the band edges over many further k-points) on 16 vCPUs (Intel Xeon).", "Together these used 11 vCPU-hours."]}}